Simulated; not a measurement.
{"formula": "Ca3Cd(CO3)4", "space_group": "R32", "property": "refractive index and optical absorption", "method": {"name": "r²SCAN by independent particles, moved to HSE06's gap, without excitons, local fields, phonons or spin–orbit coupling", "program": "dft", "known_error": "In our tests on 54 crystals with direct gaps over 1.2 eV, it missed the refractive index measured below the gap by 3% on average, while Abbe numbers were about a quarter too high, and absorption near the edge was often only half the measured."}, "notes": ["Local fields, which are strong in a molecule or a molecular ion, would lower the index most along its bonds, and can halve the birefringence, though they hardly changed a carbonate's.", "The remaining notes are on the crystal's structure and ground state.", "The gap in r²SCAN is typically 20 to 30% too narrow, by our tests."], "values": {"refractive_index_at_long_wavelengths": 1.65, "electronic_permittivity": 2.71, "refractive_index_at_589_nm": 1.66, "refractive_index_at_589_nm_by_polarisation": {"across c": 1.72, "along c": 1.54}, "birefringence_at_long_wavelengths": 0.168, "birefringence_at_589_nm": 0.177, "abbe_number": 56, "onset_of_direct_absorption_at_1_per_μm_eV": 5.52, "onset_above_band_gap_eV": 0.25, "onset_of_direct_absorption_at_10_per_μm_eV": 6.88, "direct_absorption_at_589_nm_per_μm": 0, "efficiency_of_an_ideal_solar_cell_0.5_μm_thick_by_direct_absorption_percent": 0.0}, "structure": {"cell": {"a": 10.027, "c": 8.553}, "sites": [["Ca", "9d", 0.5214, 0, 0], ["Cd", "3a", 0, 0, 0], ["C", "3b", 0, 0, 0.5], ["C", "9e", 0.4783, 0, 0.5], ["O", "9e", 0.6051, 0, 0.5], ["O", "9e", 0.8723, 0, 0.5], ["O", "18f", 0.016, 0.2044, 0.8367]], "relaxed_in": "r²SCAN", "starting_structure": "a calculated one from the Alexandria database"}, "ground_state": {"method": "r²SCAN", "program": "dft", "energy_above_hull_meV_per_atom": 35, "magnetic_order": "none"}, "notes_on_the_results": {"notes": ["Every transition is moved up by 1.30 eV, which makes the least direct gap 5.27 eV, as in HSE06. That is also its band gap.", "The transition across r²SCAN's least direct gap, at Γ, is weak: its Kane energy 2|p|²/m is 0.02 eV, as a mean over polarisations (0.00 across c and 0.07 along c). The first transition at that point whose mean Kane energy is 1 eV or more lies 1.50 eV higher.", "Some polarisation reaches 1 per μm at 5.46 eV, and at 5.91 eV all of them do, a spread of 0.45 eV. By axis, it is first reached at 5.46 eV across c and 5.91 eV along c.", "Up to 12 eV, the mean ε₂, smoothed by 0.1 eV, has 5 peaks, of which the lowest in energy and the most prominent are 0.26 at 6.1 eV, 1.4 at 7.8 eV, 4.0 at 9.2 eV and 2.3 at 10.7 eV.", "The onsets share the error of HSE06's gap. In our tests on crystals other than halides to which it gave 4 to 6 eV, HSE06 missed 14 measured band gaps by 0.4 eV on average, nearly always too narrow, and 28 edges of absorption by as much, either way."]}, "run_times": {"this_property": ["HSE06 single point with band energies (20 atoms, 3×3×3 k-mesh, bands at 3 k-points): 31 s on 16 vCPUs (Intel Xeon).", "r²SCAN single point with independent-particle optics (20 atoms, 80 k-points, 140 bands, k·p interpolation between the k-points): 78 s on 4 vCPUs (Intel Xeon).", "r²SCAN single point with independent-particle optics (20 atoms, 80 k-points, 1 k-point for the optics, 49 empty bands): 30 s on 4 vCPUs (Intel Xeon).", "Together these used 15 vCPU-minutes."]}}